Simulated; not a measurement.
{"step": "Ru(acac)2(CO)2* → Ru(acac)2(CO)* + CO*", "abbreviations": {"acac": "acetylacetonate, C5H7O2"}, "face": "RuAl(110)", "about": "Part of a network of reactions for the thermal atomic layer deposition of RuAl on itself. The slab was cut from the crystal at rev-vdW-DF2's lattice (a = 2.993 Å), and is 6.3 Å thick, with its lowest 50% of atoms held and Al and Ru outermost. In rev-vdW-DF2 its surface energy is 42% above that of the lowest face that was tried, (100), at chemical potentials midway between those of the film's equilibria with its two neighbouring solids. In rev-vdW-DF2's tests of this slab with Cl, CO and an adatom, a finer k-mesh than the energies' moved an energy of adsorption by up to 0.007 eV (0.4%), a wider cell (where the site was the same) by 0.01 eV (0.6%), and more held layers by 0.05 eV (2.7%), where the percentages are of those energies' mean size. The clean slab has no moment in rev-vdW-DF2, but r²SCAN+rVV10 has a magnetic state that is 1 meV an atom lower, which isn't used.", "method": "Plane-wave PAW DFT in our DFT code. rev-vdW-DF2 made the structures and vibrations, from starts that learned potentials proposed, and r²SCAN+rVV10, optB88-vdW and RPBE are single points on those structures. optB88-vdW is close kin to rev-vdW-DF2, so their agreement shows little, and RPBE has no dispersion, so it binds large fragments too weakly. A star marks what is adsorbed. Each fragment is alone in its cell on a clean face, where a film that grows is crowded and rough. Energies are electronic, with no zero-point energy unless they say so. The slab is Al56Ru56, with its lowest 56 atoms held, in a cell of 1.77 nm² by 27.5 Å, with a dipole correction. Its k-mesh is 2×2 shifted for structures and 3×3 shifted for energies, which are extrapolated from a Gaussian smearing of 0.2 eV. Each energy had a search for lower electronic states. rev-vdW-DF2's also tested for a magnet, and the other methods have spin only where it found one. Wavenumbers are with the slab held still, so by the reduced mass the stretch of a bond to one of its atoms is too low, by up to about half where that atom is much the lighter. Reactants and products are each at their lowest found, and apart, from runs that aren't among those timed here. For a metal complex that any cycle doses, a whole silane, H2, O2, O3 and N2O, that is only among the forms in which it lands from the gas. Free molecules and solids were relaxed in rev-vdW-DF2 too, in cells and meshes of their own, and each method has one cutoff for them and the slab. Atoms count as bonded within 1.22 times the sum of their covalent radii plus 0.1 Å, and hollows of different stacking aren't told apart.", "search": "The learned potential PET-MAD began 18 scans and 40 guesses with the bonds half made, and refined the lowest, which it also tried at 24 other places. Another learned potential climbed from 32 copies of the lowest tops. DFT tried 4 of the lowest paths, and a lower one may exist. Moves between sites and conformers are taken to be faster than the step. One calculator jumped between all these structures, which is the likely cause of any warning on its trajectory's energy.", "known_errors": ["Against 15 barriers of small molecules on Ru, Rh, Ir and NiAl, derived from measurements (three are those of functionals that match molecular beams, one of them RPBE), the mean absolute error was 0.41 eV (46% of the mean size) in rev-vdW-DF2, 0.50 (55%) in r²SCAN+rVV10, 0.35 (39%) in optB88-vdW and 0.16 (18%) in RPBE. On average rev-vdW-DF2 put the 7 from the gas 0.56 eV (77%) too low, the 5 splittings on the surface 0.29 eV (31%) too low and the 3 recombinations 0.28 eV (22%) too high. In rev-vdW-DF2, 29 differences between them of over 0.2 eV (0.87 on average) were 58% off, and 86% had the right sign. So rev-vdW-DF2 missed our pass mark (0.2 eV and 25%, with differences under 50% off and 85% right in sign). RPBE met it. Trends between faces are barely tested. No measured case had a halogen, a precursor or a large ligand, or was on Mo or a silicide.", "In all 26 whole reactions that were checked against tabulated enthalpies (of metal halides, carbonyls and RuO₄), all four methods put the way from the gaseous precursor to the film too far uphill, by a mean 1.6 to 1.9 eV a molecule (47% to 57% of the mean size). Their spread doesn't show this error, and how it's shared among the steps is unknown.", "A random 162 steps were searched again on PET-MAD alone, about three times as hard and from another seed. In rev-vdW-DF2 its top was over 0.1 eV lower (about 14% of a typical barrier) in 24, and that much higher in 11. Only 10 of the lower ones were converged saddles that lead to the products, and those were at most 0.5 eV lower.", "As a test of the program alone, VASP made r²SCAN+rVV10 single points on the same structures for 1099 steps of smaller fragments without spin. Its barriers differed from our DFT code's by a mean 0.004 eV (0.6% of their mean size), and by at most 0.03."], "outcome": "The top is a saddle that was converged on DFT's forces, with a negative curvature along its mode. DFT relaxations from its two sides gave the structures before and after it. Those could stop at 0.05 eV/Å, so either may be a shelf and no true minimum.", "top_above_the_reactants_eV": {"rev-vdW-DF2": 0.45, "r²SCAN+rVV10": 0.51, "optB88-vdW": 0.38, "RPBE": 0.1, "range": "0.41 eV, 114% of their mean size (0.13 eV without RPBE)"}, "top_above_the_free_molecule_eV": {"rev-vdW-DF2": -2.66, "r²SCAN+rVV10": -3.18, "optB88-vdW": -2.63, "RPBE": 0.31, "range": "3.49 eV, 159% of their mean size (0.55 eV without RPBE)", "signs": "differ, but only by RPBE's"}, "reaction_energy_eV": {"rev-vdW-DF2": -1.42, "r²SCAN+rVV10": -1.41, "optB88-vdW": -1.36, "RPBE": -1.05, "range": "0.37 eV, 28% of their mean size (0.06 eV without RPBE)", "signs": "agree"}, "rates": {"about": "By transition-state theory, at kT/h over the highest in free energy of the top and the two sides, with no tunnelling, diffusion or count of equivalent paths. Where two fragments meet, a constant is per site, and is to be multiplied by both coverages. The adsorbate's atoms vibrate harmonically on a rigid slab, with imaginary modes and those under 50 cm⁻¹ raised to that, which understates the entropy of what is loosely bound.", "°C": [200, 300, 400], "forward": {"rev-vdW-DF2_zero_point_change_to_the_top_eV": 0.05, "rev-vdW-DF2_prefactor_over_the_top_at_300_°C_per_s": "4.1e+13", "log10_rate_constant_per_s": {"rev-vdW-DF2": [8.2, 9.2, 9.9], "r²SCAN+rVV10": [7.6, 8.7, 9.5], "optB88-vdW": [9.0, 9.9, 10.5], "RPBE": [11.9, 12.3, 12.5], "range": [4.3, 3.6, 3.0], "range_without_RPBE": [1.4, 1.2, 1.0]}}, "backward": {"rev-vdW-DF2_zero_point_change_to_the_top_eV": 0.08, "rev-vdW-DF2_prefactor_over_the_top_at_300_°C_per_s": "2.2e+13", "log10_rate_constant_per_s": {"rev-vdW-DF2": [-7.5, -3.9, -1.3], "r²SCAN+rVV10": [-7.9, -4.2, -1.6], "optB88-vdW": [-6.0, -2.6, -0.3], "RPBE": [0.2, 2.5, 4.1], "range": [8.1, 6.7, 5.7], "range_without_RPBE": [1.9, 1.6, 1.3]}}, "from_the_gas": {"about": "Of an ideal gas that is trapped at every collision, and then either leaves or takes this step, on 15 sites a nm².", "collisions_per_site_and_s_at_10_Pa": [4300.0, 3900.0, 3600.0], "log10_chance_per_collision": {"rev-vdW-DF2": [0.0, 0.0, 0.0], "r²SCAN+rVV10": [0.0, 0.0, 0.0], "optB88-vdW": [0.0, 0.0, 0.0], "RPBE": [-11.6, -11.1, -10.6], "range": [11.6, 11.1, 10.6], "range_without_RPBE": [0.0, 0.0, 0.0]}}}, "in_rev-vdW-DF2": {"apart": {"Ru(acac)2(CO)2*": "Ru to 1 Ru; C to 1 Ru (×3); H to 1 Ru; C to 1 Al and 1 Ru; O to 1 Al (×2); C to 1 Al and 2 Ru; O to 1 Al and 1 Ru", "Ru(acac)2(CO)*": "Ru to 1 Al and 2 Ru; C to 1 Ru (×6); O to 1 Al (×2); O to 2 Al and 1 Ru", "CO*": "C to 1 Ru"}, "along_the_path": {"before": {"eV_against_the_top_on_the_structures_mesh": -0.12, "parting_Ru1–C30_Å": 2.39, "bonded": "Ru to 1 Al and 1 Ru; C to 1 Ru (×4); O to 1 Al; O to 1 Ru"}, "top": {"eV_against_the_top_on_the_structures_mesh": 0.0, "parting_Ru1–C30_Å": 2.77, "bonded": "Ru to 1 Al and 1 Ru; C to 1 Ru (×3); O to 1 Al; O to 1 Ru; C to 1 Al and 2 Ru"}, "after": {"eV_against_the_top_on_the_structures_mesh": -0.55, "parting_Ru1–C30_Å": 3.44, "bonded": "Ru to 2 Al and 2 Ru; O to 1 Ru (×2); C to 1 Ru (×2); O to 1 Al; C to 1 Al and 2 Ru"}}, "at_the_top": {"bonds_to_the_slab_Å": {"Ru1–Ru(s)": [2.93], "Ru1–Al(s)": [2.99], "C20–Ru(s)": [2.26], "O21–Al(s)": [1.89], "C22–Ru(s)": [2.16], "C24–Ru(s)": [2.21], "O29–Ru(s)": [2.15], "C30–Ru(s)": [1.9, 2.34], "C30–Al(s)": [2.42]}, "own_bonds_Å": {"C2–C6": 1.51, "Ru1–O7": 2.03, "C6–O7": 1.28, "C6–C8": 1.41, "C8–C10": 1.4, "C10–C11": 1.51, "Ru1–O15": 2.06, "C10–O15": 1.29, "C16–C20": 1.51, "Ru1–O21": 2.17, "C20–O21": 1.44, "C20–C22": 1.44, "C22–C24": 1.48, "C24–C25": 1.51, "Ru1–O29": 2.1, "C24–O29": 1.35, "C30–O31": 1.2, "Ru1–C32": 1.82, "C32–O33": 1.16}, "bader_charge_e": -1.72, "bader_charges_e": {"Ru1": 1.08, "C2": 0.02, "C6": 0.75, "O7": -1.08, "C8": -0.06, "C10": 0.73, "C11": 0.02, "O15": -1.07, "C16": 0.02, "C20": 0.25, "O21": -1.23, "C22": -0.11, "C24": 0.49, "C25": 0.03, "O29": -1.05, "C30": 0.53, "O31": -1.11, "C32": 0.92, "O33": -1.12}, "work_function_eV": {"clean": 4.91, "with_it": 4.33}, "d_band_centre_of_the_bonded_atoms_when_clean_eV": -0.83, "largest_move_of_a_slab_atom_Å": 0.24, "wavenumbers_cm-1": "63i 31 42 51 60 67 74 78 97 103 109 109 139 169 172 188 201 207 219 221 238 242 249 253 262 264 296 304 338 359 378 416 424 433 443 446 492 521 527 538 547 562 592 607 650 654 673 752 775 807 852 923 933 937 995 996 1002 1011 1013 1017 1017 1051 1141 1190 1221 1253 1258 1342 1346 1348 1348 1391 1396 1405 1411 1417 1420 1425 1426 1435 1448 1509 1531 1708 1947 2900 2914 2942 2952 2965 2983 3001 3006 3015 3022 3031 3050 3052 3108", "structure_Å": "Ru1 0.00 0.00 2.64; C2 3.43 -1.88 4.42; H3 4.19 -1.60 3.68; H4 3.88 -1.84 5.42; H5 3.12 -2.92 4.20; C6 2.25 -0.96 4.28; O7 1.58 -1.14 3.20; C8 1.97 -0.01 5.28; H9 2.61 -0.04 6.16; C10 1.01 1.00 5.24; C11 0.87 1.95 6.40; H12 -0.14 1.85 6.83; H13 0.96 2.99 6.04; H14 1.62 1.77 7.18; O15 0.19 1.24 4.27; C16 2.49 3.12 2.82; H17 2.37 2.64 3.81; H18 2.54 4.21 2.96; H19 3.46 2.78 2.42; C20 1.33 2.75 1.93; O21 1.35 1.35 1.60; C22 0.06 3.37 2.17; H23 0.11 4.29 2.76; C24 -1.28 2.75 2.19; C25 -2.30 3.43 3.07; H26 -2.00 3.27 4.12; H27 -2.36 4.51 2.88; H28 -3.30 2.99 2.93; O29 -1.46 1.41 2.10; C30 -0.30 -2.53 1.55; O31 -0.59 -3.30 2.42; C32 -1.29 -0.93 3.53; O33 -2.14 -1.40 4.16; Al(s) 0.48 1.17 -0.07; Ru(s) 0.40 -1.48 0.14; Ru(s) 0.56 3.88 0.13; Ru(s) -1.95 2.18 0.16; Al(s) 0.59 -4.06 -0.10; Ru(s) -1.97 -3.08 0.01"}}, "notes": ["Ru(acac)2(CO)2* is taken as it lands from the gas, with no full bond from its Ru to the slab. A form with one may be much lower, and may be the one in which it lands on another face.", "Whatever has over nine atoms other than H is in a wider cell than the rest. Each energy is taken against its own cell's clean slab.", "In RPBE the reactant lies above the free molecule at this structure, so that method's rates here mean little."], "run_times": ["a search for a fragment's poses with the learned potential PET-MAD (145 atoms): 2,619 s on 16 vCPUs (Intel Xeon).", "a search for a step's saddles with the learned potential PET-MAD (145 atoms): 3,232 s on 16 vCPUs (Intel Xeon).", "rev-vdW-DF2 search for a saddle and its ends in our DFT code, with the learned potential PET-MAD choosing the steps, 2 runs (145 atoms): 2,388 to 2,689 s each on 16 vCPUs (AMD EPYC, Intel Xeon).", "rev-vdW-DF2 relaxation of a slab in our DFT code (112 atoms): 59 s on 16 vCPUs (Intel Xeon).", "rev-vdW-DF2 single point on a slab in our DFT code, with a search for lower electronic states, 3 runs (112 to 145 atoms): 66 to 906 s each on 16 vCPUs (AMD EPYC, Intel Xeon).", "r²SCAN+rVV10 single point on a slab in our DFT code, with a search for lower electronic states, 2 runs (112 to 145 atoms): 235 to 612 s each on 16 vCPUs (AMD EPYC, Intel Xeon).", "optB88-vdW single point on a slab in our DFT code, with a search for lower electronic states, 2 runs (112 to 145 atoms): 130 to 145 s each on 16 vCPUs (AMD EPYC, Intel Xeon).", "RPBE single point on a slab in our DFT code, with a search for lower electronic states, 2 runs (112 to 145 atoms): 84 to 109 s each on 16 vCPUs (AMD EPYC, Intel Xeon).", "searches for saddles and their ends with a learned potential, and not DFT (145 atoms): 19 s on one shared H100.", "rev-vdW-DF2 force constants of an adsorbate by finite differences in our DFT code, 6 runs (145 atoms): 909 to 1,635 s each on 16 vCPUs (AMD EPYC, Intel Xeon)."]}